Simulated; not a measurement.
{"formula": "Ti6Ge5", "space_group": "Ibam", "property": "surface energy and work function", "of": {"face": "(0 1 0)", "terminations": ["Ge, with Ti at 1.06 Å beneath it as cut", "Ti, with Ge at 0.09 Å beneath it as cut"]}, "method": {"name": "r²SCAN on a slab", "program": "dft", "known_error": "In our r²SCAN tests, work functions were 0.2 eV too low on average and up to 0.7 (37 faces of 16 crystals), and five elements' mean surface energies within 21% of measurement; compounds' are untested."}, "notes": ["The surface stress is rough: in our test on one face of a metal, it went from 0.8 to 1.9 N/m with the mesh and the thickness.", "The cut breaks 29.0 Ti–Ge (2.49 to 2.87 Å), 9.7 Ti–Ti (3.36 Å) and 4.8 Ge–Ge (2.76 Å) bonds per nm², for the two new faces together.", "The slab's two sides differ, so its energy and stress are their means, and any pair of numbers is in the order of the terminations.", "The slab is bare and stoichiometric. A learned potential (PET-OMat) chose its cut and starting positions, from which r²SCAN relaxed it, with its middle held. A reconstruction may have been missed, and no other thickness was tried."], "values": {"mean_surface_energy_J_per_m2": 1.63, "work_function_eV": [4.77, 3.92], "mean_tensile_surface_stress_averaged_over_directions_N_per_m": 1.9, "outer_atoms_move_out_from_slab_middle_A": [{"Ge": -0.38}, {"Ti": 0.0}]}, "structure": {"cell": {"a": 7.932, "b": 16.881, "c": 5.21}, "sites": [["Ti", "8g", 0, 0.3087, 0.25], ["Ti", "8j", 0.1132, 0.142, 0], ["Ti", "8j", 0.242, 0.4372, 0], ["Ge", "4a", 0, 0, 0.25], ["Ge", "8j", 0.0974, 0.5678, 0], ["Ge", "8j", 0.2005, 0.7892, 0]], "relaxed_in": "r²SCAN", "starting_structure": "a measured one from the Crystallography Open Database", "slab": {"atoms": 44, "thickness_A": 16.9, "surface_cell": {"a": 5.21, "b": 7.93, "gamma": 90.0}}}, "ground_state": {"method": "r²SCAN", "program": "dft", "energy_above_hull_meV_per_atom": 15, "magnetic_order": "none"}, "notes_on_the_results": {"notes": ["Another cut of this face gives 1.59 J/m²."]}, "run_times": {"this_property": ["The learned potential PET-OMat, first guess at the structure, which DFT may not use (22 atoms): 9 s on 4 vCPUs (AMD EPYC).", "The learned potential PET-OMat, screening and relaxations of candidate slabs, 3 runs (at most 112 atoms): from 51 s (1 face) to 3.2 min (14 faces) on 16 vCPUs, summing to 5.2 min.", "r²SCAN relaxation in a fixed cell, 4 runs (cell with vacuum): from 6.5 min (44 atoms, 28 k-points, 5 steps) to 28 min (66 atoms, 20 k-points, 6 steps) on 16 vCPUs (AMD EPYC), summing to 65 min.", "r²SCAN single point, 8 runs: from 59 s (22 atoms, 616 k-points) to 15 min (88 atoms, 42 k-points, cell with vacuum) on 16 vCPUs (AMD EPYC), summing to 47 min.", "Together these used 31 vCPU-hours.", "These runs were for 4 cuts of its faces together."]}}